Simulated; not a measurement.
{"property": "binding energies and charge levels of a defect pair", "host": "zinc-blende BAs", "formula": "BAs", "space_group": "F-43m", "defect": "C on a site of As next to C on a site of As", "symbol": "C_As–C_As", "method": "The defects' values and the gaps are calculated by DFT, and not measured. The main ones are the hybrid HSE06's, with r²SCAN's beside them where those were obtained. The program is the DFT code, a plane-wave PAW code, at 420 eV, with one mean-value k-point in each supercell. In every functional the cell is held at r²SCAN's lattice, and the host's sites and the distances between them are r²SCAN's. At each charge r²SCAN relaxed many starts in the small cell (sites, bonds made or broken, spins and random moves), and the best of those in the main cell. HSE06 then relaxed the best few at the charges that might be stable, with further starts where a carrier might settle on one atom. In the main cell the lowest states' energies add r²SCAN's change from that k-point to a 2×2×2 mesh. Charged cells have Kumagai and Oba's correction (Phys. Rev. B 89, 195205), by our own code, with the static permittivity. Band edges are the perfect crystal's in the same functional, a hybrid's from a coarse mesh plus r²SCAN's change to a fine one, and they aren't shifted to the measured gap. As a check of the size, r²SCAN's lowest structures were relaxed again in the large cell. There is no spin–orbit coupling, dispersion term or vibrational energy. Each run's spin is collinear and fixed. Open shells with no net spin were tried only on dangling bonds in a covalent crystal, or where some moments had turned over by themselves. Holes on separate anions were mostly tried only with parallel spins, so their net spin is undecided.", "known_error": "Against 60 measured levels of pairs, most of them in Si and none a deep one in an oxide, this method's HSE06 missed by 0.09 eV on average and by at most 0.42, so close levels or spins may be in the wrong order, and 14 of the 60 came out metastable or at or beyond a band's edge. Against 18 measured binding energies HSE06 missed by 0.21 eV on average and by at most 0.74, nearly always binding too strongly. Other functionals' values weren't checked against measurements. Levels in wide-gap oxides and nitrides are probably less sure, since they move with the share of exact exchange. The large cell moved about 95% of r²SCAN's levels and bindings by 0.09 eV or less, though it tends to move a layered host's further. Searching 61 defects again, with three times the random moves, found a lower state in HSE06 for 5 of them, by 0.2 to 0.5 eV, and at 7 of 183 stable charges.", "definitions": "The two parts are nearest neighbours of their kinds of site, and an interstitial lies beside its partner or on an atom beside it. A binding energy is the separate parts' energy less the pair's, so it's positive where they attract. At a fixed charge the parts share it in the cheapest way that their counted states allow, which may leave a hole (h⁺) or an electron (e⁻) to the crystal. At a given Fermi level each has its own stable charge, and electrons come and go at that level. A neutral defect is the lowest of its neutral state and its charged ones with their carriers given to the crystal, at the band's edge or self-trapped. Each charge has the lowest sites, shape and spin that were found for it, so a level may join states on unlike sites. Levels are thermodynamic. Stable charges, structures and unlabelled values are HSE06's. A level at or just beyond an edge is of a localised state, and may lie inside the real gap, above all where HSE06's is too narrow. Another functional's values are for the same charges, from its own valence band, and may lie outside its own gap. They're left out where no such state was obtained in it, or its lowest isn't counted. A state isn't counted if a carrier has over 30% of its weight spread on the far half of the atoms, so shallow, hydrogen-like levels are missing, and such a donor or acceptor shows as charged across the gap. Nor is one in which the host breaks down at an extreme charge, by joining its anions with more holes than the parts bring or by further atoms leaving their sites, though most that have a milder charge's shape do count, as do most pairs with v_O at +2. Such states weren't searched in full. A state's energy is its cell's less the perfect cell's, with its electrons exchanged at the valence band's top and no reservoir for its atoms. Its nearest atoms are in Å from its middle. An atom's moment is the spin in its share of the cell, which can be a neighbour's dangling bond's. A small v is a vacancy.", "notes_with_values_in_HSE06_unless_they_name_another_method": [], "band_gap_eV": {"HSE06": 1.83, "r2SCAN": 1.38}, "binding_energies": {"at_fixed_charge": [{"reaction": "C_As(-1) + C_As(-1) + 2 h⁺ → C_As–C_As(0)", "binding_eV": {"HSE06": 0.03}}, {"reaction": "C_As(-1) + C_As(-1) → C_As–C_As(-2)", "binding_eV": {"HSE06": -0.73, "r2SCAN": -0.7, "r2SCAN_in_the_large_cell": -0.69}}], "by_fermi_level_in_HSE06": [{"fermi_level": "the valence band's top", "reaction": "C_As(-1) + C_As(-1) → C_As–C_As(0) + 2 e⁻", "binding_eV": {"HSE06": 0.03}}, {"fermi_level": "mid-gap", "reaction": "C_As(-1) + C_As(-1) → C_As–C_As(-2)", "binding_eV": {"HSE06": -0.73}}, {"fermi_level": "the conduction band's bottom", "reaction": "C_As(-1) + C_As(-1) → C_As–C_As(-2)", "binding_eV": {"HSE06": -0.73}}], "between_neutral_defects_in_HSE06": {"binding_eV": {"HSE06": 0.03}, "with_their_carriers_in_the_crystal": ["C_As(-1)"]}, "further_apart_in_r2SCAN": {"charge": -2, "about": "Some pairings beyond nearest neighbours, on the nearest pair's kinds of site, each relaxed once at its spin, with no search. A negative energy means that it's bound more strongly.", "pairings": [{"sites_apart_Å": 4.78, "energy_above_the_nearest_pair_eV": {"r2SCAN": -0.35}}]}}, "stable_charges_in_HSE06": [0, -2], "charge_transition_levels": [{"transition": "(0/-2)", "above_valence_band_eV": {"HSE06": 0.38, "r2SCAN": 0.19, "r2SCAN_in_the_large_cell": 0.21}, "below_conduction_band_in_HSE06_eV": 1.45}], "levels_of_metastable_charges_between": [{"transition": "(0/-1)", "above_valence_band_eV": {"HSE06": 0.45, "r2SCAN": 0.26}, "below_conduction_band_in_HSE06_eV": 1.37}, {"transition": "(-1/-2)", "above_valence_band_eV": {"HSE06": 0.3, "r2SCAN": 0.11}, "below_conduction_band_in_HSE06_eV": 1.53}], "parts_alone": {"C_As": {"stable_charges_in_HSE06": [-1], "charge_transition_levels": []}}, "states": [{"method": "HSE06, with r²SCAN's change to the finer mesh in its energy", "charge": 0, "stable_for_fermi_levels_eV": [0.0, 0.38], "net_spin_μB": 0, "structure": "One C lies on a 4-fold site of As, with 4 B at 1.59 to 1.79 Å. One C lies 0.50 Å from a 4-fold site of As, with 3 B at 1.62 Å. Those two atoms are 3.83 Å apart.", "energy_eV": {"HSE06": 9217.823}, "of_which_Kumagai_Oba_correction_eV": 0, "nearest_atoms": ["C -1.35 -1.35 -0.13", "C 1.35 1.35 0.13", "B -0.59 -0.58 -1.29", "B 2.11 2.11 -1.09", "B 2.08 0.11 0.88", "B 0.11 2.08 0.88", "B -2.34 -0.34 0.84", "B -0.34 -2.34 0.84", "B -2.37 -2.37 -1.19"]}, {"method": "HSE06, with r²SCAN's change to the finer mesh in its energy", "charge": -1, "stable_for_fermi_levels_eV": null, "net_spin_μB": 1, "structure": "One C lies on a 4-fold site of As, with 4 B at 1.61 to 1.77 Å. One C lies 0.41 Å from a 4-fold site of As, with 3 B at 1.64 Å. Those two atoms are 3.75 Å apart. Its largest moments, in μB, are 0.47 on C.", "energy_eV": {"HSE06": 9218.276}, "of_which_Kumagai_Oba_correction_eV": 0.292}, {"method": "HSE06, with r²SCAN's change to the finer mesh in its energy", "charge": -2, "stable_for_fermi_levels_eV": [0.38, 1.83], "net_spin_μB": 0, "structure": "One C lies on a 4-fold site of As, with 4 B at 1.70 to 1.82 Å. One C lies on a 4-fold site of As, with 4 B at 1.70 to 1.82 Å. Those two atoms are 3.21 Å apart.", "energy_eV": {"HSE06": 9218.578}, "of_which_Kumagai_Oba_correction_eV": 0.857, "nearest_atoms": ["C 0.00 1.14 -1.14", "C 0.00 -1.14 1.14", "B -0.97 -0.19 2.16", "B -0.97 -2.16 0.19", "B -0.97 0.19 -2.17", "B -0.97 2.17 -0.19", "B 1.01 -2.14 2.14", "B 1.01 2.14 -2.14", "B 0.86 0.00 0.00"]}], "search": {"charges_tried": [-4, -3, -2, -1, 0, 1, 2], "r2SCAN_relaxations_in_the_small_cell": 348, "r2SCAN_relaxations_in_the_main_cell": 28, "HSE06_relaxations": 6}, "host_crystal": {"lattice": "relaxed in r²SCAN", "primitive_cell_Å": ["2.3919 -2.3919 0.0000", "-2.3919 0.0000 -2.3919", "2.3919 2.3919 0.0000"], "atoms_Å": ["B 0.0000 0.0000 0.0000", "As 1.1960 -1.1960 -1.1960"], "static_permittivity_in_r2SCAN_xx_yy_zz": [9.4, 9.4, 9.4], "supercells": {"small": {"atoms": 64, "nearest_image_Å": 9.6}, "main": {"atoms": 216, "nearest_image_Å": 14.4, "matrix": [[-3, 0, 3], [-3, 0, -3], [-3, -6, -3]], "k_point": [0.23, -0.23, -0.25]}, "large": {"atoms": 512, "nearest_image_Å": 19.1}}}, "run_times": ["search of many r²SCAN relaxations, four at a time, in the small cell, 9 runs (64 atoms): 449 to 1,318 s each on 16 vCPUs (AMD EPYC).", "r²SCAN relaxation, in the main cell, 30 runs: 4 to 12 s each on one H100.", "HSE06 band edges, in the primitive cell (2 atoms): 8 s on 32 vCPUs (AMD EPYC).", "r²SCAN band edges, in the primitive cell, 2 runs (2 atoms): 6 to 22 s each on 32 vCPUs (AMD EPYC).", "HSE06 relaxation, in the main cell, 7 runs: 8 to 21 s each on one H100.", "r²SCAN single point, in the main cell on 2×2×2 k-points, 14 runs: 6 to 11 s each on one H100.", "r²SCAN single point, in the main cell, 3 runs: 4 to 5 s each on one H100.", "r²SCAN relaxation, in the large cell, 3 runs: 9 to 12 s each on one H100."]}